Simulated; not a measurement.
{"formula": "LiGeTaO5", "space_group": "C2/c", "property": "band gap under pressure", "method": {"name": "r²SCAN, from cells of slightly less and more volume with the shape and atoms relaxed, at 0 K", "program": "dft", "known_error": "In our tests of r²SCAN on nine mostly stiff crystals without moments, the gap's dE/d ln V was on average 1.0 eV from the measured one and its dE/dP 7 meV per GPa, though a soft crystal's error per GPa can be many times that."}, "notes": ["The slopes leave out spin–orbit coupling, which can change them.", "The remaining notes are on the crystal's structure and ground state.", "In a wide-gap oxide of Ti, V, Nb, Ta, Mo or W, the gap in r²SCAN is typically 0 to 15% below the measured edge of absorption, by our tests."], "caution": "Some of these results are doubtful; see the notes after them.", "structure": {"cell": {"a": 7.599, "b": 8.104, "c": 7.492, "beta": 119.58}, "sites": [["Li", "4e", 0, 0.3078, 0.25], ["Ge", "4e", 0, 0.6388, 0.25], ["Ta", "4a", 0, 0, 0], ["O", "4e", 0, 0.0675, 0.25], ["O", "8f", -0.0013, 0.2381, 0.558], ["O", "8f", 0.1985, 0.4962, 0.3489]], "relaxed_in": "r²SCAN", "starting_structure": "a measured one from the Crystallography Open Database"}, "values": {"gap_slope_with_pressure_meV_per_GPa": 22.6, "gap_slope_with_log_volume_eV": -2.71, "least_direct_gap_slope_with_log_volume_eV": -2.71, "hydrostatic_bulk_modulus_GPa": 120}, "ground_state": {"method": "r²SCAN", "program": "dft", "energy_above_hull_meV_per_atom": 8, "band_gap_eV": 4.37, "band_gap_with_spin_orbit_eV": 4.31, "magnetic_order": "none"}, "notes_on_the_results": {"notes": ["With 2% less and more volume (steps of 0.02 in ln V), and the shape and atoms relaxed, the pressure changes by +2.49 and −2.31 GPa, which is a bulk modulus of 120 GPa. Each 1% of volume changes a by 0.18%, b by 0.49% and c by 0.26%, and the angles too.", "The r²SCAN gap changes by +52 meV when squeezed and by −56 meV when stretched, so dE/d ln V is −2.71 eV and dE/dP is 22.6 meV per GPa.", "The gap stays direct, so the least direct gap has nearly the same slope.", "Its elastic constants didn't settle whether the structure is mechanically stable, and these results are for it with its symmetry kept."]}, "run_times": {"this_property": ["r²SCAN relaxation in a fixed cell, 7 runs (16 atoms, 180 k-points): from 10 s (1 step) to 21 s (5 steps) on 16 vCPUs (AMD EPYC), summing to 1.8 min.", "r²SCAN single point with band energies, 2 runs (16 atoms, 45 k-points, bands at 62 k-points): 6 to 7 s each on 16 vCPUs (AMD EPYC).", "r²SCAN single point with band energies (16 atoms, 45 k-points, bands at 48 k-points): 18 s on 4 vCPUs (AMD EPYC).", "Together these used 33 vCPU-minutes."]}}